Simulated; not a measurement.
{"series": "The ions of IrF₂₋ₙClₙ, in the gas", "what_changes": "the number of F ligands that Cl replaces, n", "about": "These values are gathered from the members' own records, and the series may have further members that aren't given here. A pair of members is compared in the methods that have both. The methods disagree on it if two put it in opposite orders, each by more than any stated margin, and it's otherwise too close to tell if one is within that margin. Signs are counted likewise. A percentage is null where the mean size is within the margin. Agreement between methods doesn't show that they're right.", "quantities": [{"quantity": "the vertical ionisation energy, in eV", "methods_and_checks": ["Single points in PySCF, in a triple-zeta basis with diffuse functions (quadruple zeta for CCSD(T)), on ωB97X-D3(BJ) structures, with a shared spin–orbit shift and, unless the value is vertical, zero-point energy. A member may never have been made. The check that follows covers only the members that are marked as within it. On 24 measured vertical ionisation energies of transition metals' compounds (d⁰ and d¹⁰ halides and oxides, metallocenes and two carbonyls), ωB97M-V is off by a mean of 0.22 eV (2.3%), which passes the limit of 5% that was set beforehand, as do its trends."], "members": [{"member": "IrF2", "ωB97M-V": 10.76, "PBE0-D3(BJ)": 10.53, "r²SCAN-D4": 10.16, "B2GP-PLYP-D3(BJ)": 10.62, "CCSD(T)": 10.57}, {"member": "IrFCl", "ωB97M-V": 10.33, "PBE0-D3(BJ)": 10.07, "r²SCAN-D4": 10.01, "B2GP-PLYP-D3(BJ)": 10.2, "CCSD(T)": 10.24}, {"member": "IrCl2", "ωB97M-V": 10.1, "PBE0-D3(BJ)": 9.8, "r²SCAN-D4": 9.73, "B2GP-PLYP-D3(BJ)": 9.91, "CCSD(T)": 10.0}], "agreement": {"margin": 0.05, "all methods": {"on_each_member's_sign": {"agree": 3, "disagree": 0}, "on_each_pair's_order": {"agree": 3, "disagree": 0}}, "PBE0-D3(BJ) against ωB97M-V": {"on_each_member's_sign": {"agree": 3, "disagree": 0}, "on_each_pair's_order": {"agree": 3, "disagree": 0}, "mean_difference": -0.263, "mean_absolute_difference_as_percent_of_the_mean_size": 2.5, "mean_absolute_difference_in_changes_between_members_as_percent_of_their_mean_size": 10.6}, "r²SCAN-D4 against ωB97M-V": {"on_each_member's_sign": {"agree": 3, "disagree": 0}, "on_each_pair's_order": {"agree": 3, "disagree": 0}, "mean_difference": -0.43, "mean_absolute_difference_as_percent_of_the_mean_size": 4.1, "mean_absolute_difference_in_changes_between_members_as_percent_of_their_mean_size": 42.4}, "B2GP-PLYP-D3(BJ) against ωB97M-V": {"on_each_member's_sign": {"agree": 3, "disagree": 0}, "on_each_pair's_order": {"agree": 3, "disagree": 0}, "mean_difference": -0.153, "mean_absolute_difference_as_percent_of_the_mean_size": 1.5, "mean_absolute_difference_in_changes_between_members_as_percent_of_their_mean_size": 9.1}, "CCSD(T) against ωB97M-V": {"on_each_member's_sign": {"agree": 3, "disagree": 0}, "on_each_pair's_order": {"agree": 3, "disagree": 0}, "mean_difference": -0.127, "mean_absolute_difference_as_percent_of_the_mean_size": 1.2, "mean_absolute_difference_in_changes_between_members_as_percent_of_their_mean_size": 15.2}}}, {"quantity": "the adiabatic ionisation energy, in eV", "methods_and_checks": ["Single points in PySCF, in a triple-zeta basis with diffuse functions (quadruple zeta for CCSD(T)), on ωB97X-D3(BJ) structures, with a shared spin–orbit shift and, unless the value is vertical, zero-point energy. A member may never have been made. Each ion has the lowest form that any start reached. Other isomers weren't searched for, and may lie lower. The check that follows covers only the members that are marked as within it. On 23 measured adiabatic ionisation energies of transition metals' compounds (small oxides, carbonyls, Cp compounds and three monofluorides), ωB97M-V is off by a mean of 0.22 eV (2.9%), which passes the limit of 5% that was set beforehand, as do its trends."], "members": [{"member": "IrF2", "ωB97M-V": 10.7, "PBE0-D3(BJ)": 10.46, "r²SCAN-D4": 10.11, "B2GP-PLYP-D3(BJ)": 10.56, "CCSD(T)": 10.53}, {"member": "IrFCl", "ωB97M-V": 10.28, "PBE0-D3(BJ)": 10.02, "r²SCAN-D4": 9.97, "B2GP-PLYP-D3(BJ)": 10.16, "CCSD(T)": 10.21}, {"member": "IrCl2", "ωB97M-V": 10.08, "PBE0-D3(BJ)": 9.77, "r²SCAN-D4": 9.72, "B2GP-PLYP-D3(BJ)": 9.89, "CCSD(T)": 9.98}], "agreement": {"margin": 0.05, "all methods": {"on_each_member's_sign": {"agree": 3, "disagree": 0}, "on_each_pair's_order": {"agree": 3, "disagree": 0}}, "PBE0-D3(BJ) against ωB97M-V": {"on_each_member's_sign": {"agree": 3, "disagree": 0}, "on_each_pair's_order": {"agree": 3, "disagree": 0}, "mean_difference": -0.27, "mean_absolute_difference_as_percent_of_the_mean_size": 2.6, "mean_absolute_difference_in_changes_between_members_as_percent_of_their_mean_size": 11.3}, "r²SCAN-D4 against ωB97M-V": {"on_each_member's_sign": {"agree": 3, "disagree": 0}, "on_each_pair's_order": {"agree": 3, "disagree": 0}, "mean_difference": -0.42, "mean_absolute_difference_as_percent_of_the_mean_size": 4.1, "mean_absolute_difference_in_changes_between_members_as_percent_of_their_mean_size": 45.2}, "B2GP-PLYP-D3(BJ) against ωB97M-V": {"on_each_member's_sign": {"agree": 3, "disagree": 0}, "on_each_pair's_order": {"agree": 3, "disagree": 0}, "mean_difference": -0.15, "mean_absolute_difference_as_percent_of_the_mean_size": 1.4, "mean_absolute_difference_in_changes_between_members_as_percent_of_their_mean_size": 11.3}, "CCSD(T) against ωB97M-V": {"on_each_member's_sign": {"agree": 3, "disagree": 0}, "on_each_pair's_order": {"agree": 3, "disagree": 0}, "mean_difference": -0.113, "mean_absolute_difference_as_percent_of_the_mean_size": 1.1, "mean_absolute_difference_in_changes_between_members_as_percent_of_their_mean_size": 16.1}}}, {"quantity": "the adiabatic electron affinity, in eV", "methods_and_checks": ["Single points in PySCF, in a triple-zeta basis with diffuse functions (quadruple zeta for CCSD(T)), on ωB97X-D3(BJ) structures, with a shared spin–orbit shift and, unless the value is vertical, zero-point energy. A member may never have been made. Each ion has the lowest form that any start reached. Other isomers weren't searched for, and may lie lower. The check that follows covers only the members that are marked as within it. On 36 measured adiabatic electron affinities of transition metals' compounds (mostly oxides and carbonyls, with only two halides), ωB97M-V is off by a mean of 0.20 eV (9.8%), which passes the limit of 12% that was set beforehand, as do its trends."], "members": [{"member": "IrF2", "note": "In r²SCAN-D4 the adiabatic affinity is above the vertical detachment energy, by up to 0.21 eV in electronic energy, which a method's own lowest structures and states couldn't give. These are single points on ωB97X-D3(BJ)'s, so at least one of the two values is poor there.", "ωB97M-V": 2.5, "PBE0-D3(BJ)": 2.55, "r²SCAN-D4": 2.8, "B2GP-PLYP-D3(BJ)": 2.72, "CCSD(T)": 2.78}, {"member": "IrFCl", "ωB97M-V": 2.77, "PBE0-D3(BJ)": 2.73, "r²SCAN-D4": 2.68, "B2GP-PLYP-D3(BJ)": 2.84, "CCSD(T)": 2.86}, {"member": "IrCl2", "ωB97M-V": 3.04, "PBE0-D3(BJ)": 2.94, "r²SCAN-D4": 2.88, "B2GP-PLYP-D3(BJ)": 3.06, "CCSD(T)": 3.06}], "agreement": {"margin": 0.05, "all methods": {"on_each_member's_sign": {"agree": 3, "disagree": 0}, "on_each_pair's_order": {"agree": 2, "disagree": 1}}, "PBE0-D3(BJ) against ωB97M-V": {"on_each_member's_sign": {"agree": 3, "disagree": 0}, "on_each_pair's_order": {"agree": 3, "disagree": 0}, "mean_difference": -0.03, "mean_absolute_difference_as_percent_of_the_mean_size": 2.3, "mean_absolute_difference_in_changes_between_members_as_percent_of_their_mean_size": 27.8}, "r²SCAN-D4 against ωB97M-V": {"on_each_member's_sign": {"agree": 3, "disagree": 0}, "on_each_pair's_order": {"agree": 2, "disagree": 1}, "mean_difference": 0.0167, "mean_absolute_difference_as_percent_of_the_mean_size": 6.6, "mean_absolute_difference_in_changes_between_members_as_percent_of_their_mean_size": 85.2}, "B2GP-PLYP-D3(BJ) against ωB97M-V": {"on_each_member's_sign": {"agree": 3, "disagree": 0}, "on_each_pair's_order": {"agree": 3, "disagree": 0}, "mean_difference": 0.103, "mean_absolute_difference_as_percent_of_the_mean_size": 3.7, "mean_absolute_difference_in_changes_between_members_as_percent_of_their_mean_size": 37.0}, "CCSD(T) against ωB97M-V": {"on_each_member's_sign": {"agree": 3, "disagree": 0}, "on_each_pair's_order": {"agree": 3, "disagree": 0}, "mean_difference": 0.13, "mean_absolute_difference_as_percent_of_the_mean_size": 4.7, "mean_absolute_difference_in_changes_between_members_as_percent_of_their_mean_size": 48.1}}}, {"quantity": "the peak of the total cross section for ionisation by electrons, in Å²", "methods_and_checks": ["The binary-encounter-Bethe (BEB) model, on PySCF's Hartree–Fock orbitals with its threshold moved to DFT's ionisation energy, or on G₀W₀'s levels from ωB97X-D3(BJ). Both have core potentials beyond Ne. On 1 measured peak cross section of a transition metal's compound, BEB on Hartree–Fock's levels is off by 0.30 Å² (2.0%), but that is too few to judge."], "members": [{"member": "IrF2", "BEB on Hartree–Fock's levels": 6.85, "BEB on G₀W₀'s levels": 8.43}, {"member": "IrFCl", "BEB on Hartree–Fock's levels": 8.4, "BEB on G₀W₀'s levels": 10.0}, {"member": "IrCl2", "BEB on Hartree–Fock's levels": 10.7, "BEB on G₀W₀'s levels": 12.7}], "agreement": {"BEB on G₀W₀'s levels against BEB on Hartree–Fock's levels": {"on_each_member's_sign": {"agree": 3, "disagree": 0}, "on_each_pair's_order": {"agree": 3, "disagree": 0}, "mean_difference": 1.73, "mean_absolute_difference_as_percent_of_the_mean_size": 20.0, "mean_absolute_difference_in_changes_between_members_as_percent_of_their_mean_size": 10.9}}}, {"quantity": "the mean static electronic polarisability, in Å³", "methods_and_checks": ["ωB97M-V without its VV10 term, in PySCF, with all electrons in x2c-TZVPPall and diffuse functions. The polarisability is the electronic part alone, from the dipole in small static fields. The check that follows covers only the members that are marked as within it. On 16 measured polarisabilities (of hydrides, halides, three metallocenes and OsO4), ωB97M-V is off by a mean of 0.31 Å³ (3.6%), which passes the limit of 6% that was set beforehand, as do its trends."], "members": [{"member": "IrF2", "ωB97M-V": 4.98}, {"member": "IrFCl", "ωB97M-V": 7.59}, {"member": "IrCl2", "ωB97M-V": 10.2}]}]}